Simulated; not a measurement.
{"formula": "Li2ZnGe", "space_group": "F-43m", "property": "the band gap as a Kohn–Sham gap plus an explicit derivative discontinuity", "method": {"name": "the GLLB-SC potential, starting from the crystal as relaxed in r²SCAN", "program": "GPAW 26.7.0", "run_in": "GLLB-SC", "in_general": "Kuisma and colleagues' potential (2010) models exact exchange, and jumps when an electron is added. It runs self-consistently on the ground state's structure, in any antiferromagnetic order, without spin–orbit coupling. Against measured gaps (Tran and Blaha's list, 2017), at measured cells, ours err by 0.35 eV without bias for 29 common s–p semiconductors. They average 0.8 eV too high for 19 wide-gap insulators, and 0.9 too low for four copper(I) compounds. GPAW gives the levels and the discontinuity, and our own scripts find the band edges. Any check in JDFTx uses pseudopotentials from an atomic solver of our own, since it can't read GPAW's files."}, "values": {"band_gap_in_GLLB-SC_in_eV": 0.28, "excess_of_the_least_direct_gap_over_the_band_gap_in_GLLB-SC_in_eV": 0.34}, "structure": {"cell": {"a": 6.099}, "sites": [["Li", "4a", 0, 0, 0], ["Li", "4c", 0.25, 0.25, 0.25], ["Zn", "4b", 0.5, 0.5, 0.5], ["Ge", "4d", 0.75, 0.75, 0.75]], "relaxed_in": "r²SCAN", "starting_structure": "a measured one from the Crystallography Open Database"}, "notes_on_the_results": {"notes": ["Band gap in GLLB-SC, by GPAW, on the structure that r²SCAN gave: 0.28 eV, indirect, from Γ to X. The least direct gap is 0.62 eV, at Γ.", "The Kohn–Sham levels lie 0.19 eV apart, and the derivative discontinuity raises the empty ones by 0.09 eV.", "Band gap in r²SCAN itself, by our DFT code in the ground state: 0.29 eV, indirect, from Γ to X."]}, "run_times": {"this_calculation": ["GPAW, GLLB-SC ground state and band-edge search (4 atoms, 7×7×7 k-mesh): 17 s on 16 vCPUs (AMD EPYC)."]}}